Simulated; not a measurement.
{"material": "amorphous Zn₃₉In₃₁Zr₃₀ oxide", "nominal_atomic_percent": {"In": 12.63, "O": 59.27, "Zn": 15.89, "Zr": 12.22}, "how_its_cells_were_made": "The learned potential PET-MAD-S 1.6 cooled 6 melts of about 98 atoms (starting temperature 3500 to 4200 K) at 77 to 250 K/ps, with its pressure corrected to DFT's, to 45% of their starting temperature, and then to 300 K in a few ps. VASP, in r²SCAN+rVV10 without spin, then relaxed each glass's atoms and volume at 0 K. Springs kept the hot anions from pairing. So fast a quench leaves more disorder than a real glass has, and the composition may really crystallise or unmix.", "cells": 6, "density": {"method": "The volume that VASP's r²SCAN+rVV10 gave after the learned potential's quench.", "known_error": "It was 4% from the measured density (root mean square) in 45 oxide glasses and dense films.", "g_per_cm3": 5.91}, "thermal_conductivity": {"method": "Calculated by the harmonic theory of Allen and Feldman, in r²SCAN+rVV10 without spin, by our plane-wave PAW DFT code. That relaxed each cell's atoms again at its volume, to 0.003 eV/Å, and found its force constants by perturbation theory, at 500 eV and Γ. They were interpolated to 4×4×4 wavevectors, with the long-ranged forces of the Born charges. A mode's diffusivity sums its couplings to the others by the heat flux, and we gave that sum's delta function a Gaussian's standard deviation of 0.97 to 1.1 meV, which is four spacings of the lower half of the modes. The modes have Bose–Einstein statistics, and the structure is frozen at every temperature. Anharmonicity, the long free paths of sound waves, any electrons' heat and a film's interfaces are left out.", "known_error": "It usually reads low, and it failed its check on films. For about 55 bulk oxide glasses at room temperature, it gave a median 0.8 of the measured value, and 0.65 to 1.1 for eight in ten. About a quarter of those were measured as diffusivities, which we multiplied by our own heat capacities. For 19 oxide and nitride films the median was 0.8 too, but that range was 0.5 to 1.6, and it predicted the changes between one laboratory's films no better than assuming none. In–Zn and In–Ga–Zn oxides read 0.45 to 0.75, and no oxide of Hf or Zr could be checked. Other temperatures are nearly unchecked, and the cold values can be much lower still, as Si₃N₄'s was at 100 K.", "numerical_tests": "In tests on three to fourteen oxide cells each, other k-points, a higher cutoff or HSE06 moved the value at 300 K by under 2%. Twice the atoms moved Al₂O₃'s by 2%, and SiO₂'s by −1 ± 8%. VASP's force constants, with our own sum, agreed within 3% in two cells.", "at_300_k_w_per_m_k": 0.869, "its_standard_error_over_the_cells": 0.02, "by_cell_at_300_k_w_per_m_k": {"1": 0.796, "2": 0.875, "3": 0.962, "4": 0.85, "5": 0.861, "6": 0.869}, "thermal_diffusivity_at_300_k_mm2_per_s": 0.339, "by_temperature_w_per_m_k": {"100 K": 0.473, "150 K": 0.633, "200 K": 0.742, "250 K": 0.817, "300 K": 0.869, "400 K": 0.931, "500 K": 0.964, "600 K": 0.984}}, "minimum_thermal_conductivity": {"method": "Cahill and Pohl's formula, for comparison, with the speeds of sound from Voigt's averages of VASP's r²SCAN+rVV10 elastic constants. For those a learned potential proposed how the ions follow a strain.", "known_error": "For about 75 oxides and nitrides, the value at 300 K was a median 1.0 times the measured one, and 0.7 to 1.6 for eight in ten. Such cells' Young's moduli average about a fifth under the measured ones, so the speeds are probably a tenth low.", "longitudinal_and_transverse_speeds_km_per_s": [5.31, 2.59], "at_300_k_w_per_m_k": 0.94, "at_high_temperature_w_per_m_k": 1.1}, "thermodynamics": {"method": "Our harmonic sums over the same r²SCAN+rVV10 modes of our DFT code, at constant volume.", "known_error": "They weren't checked against measurements. They leave out anharmonicity, expansion, the glass transition and the configurational entropy.", "heat_capacity_j_per_g_k": {"100 K": 0.195, "150 K": 0.284, "200 K": 0.352, "250 K": 0.4, "300 K": 0.434, "400 K": 0.476, "500 K": 0.5, "600 K": 0.513}, "vibrational_entropy_at_300_k_j_per_k_and_mole_of_atoms": 22.0, "zero_point_energy_mev_per_atom": 61.1}, "vibrations": {"method": "Our sums over the same harmonic r²SCAN+rVV10 modes and Allen–Feldman diffusivities of our DFT code, with the cells pooled. A participation ratio is 1 where all atoms share a mode's energy equally.", "known_error": "They weren't checked against measurements. In four cells of various glasses, VASP's wavenumbers agreed within about 5 cm⁻¹ (root mean square). So small a cell describes the lowest band poorly, and overstates a localised mode's participation ratio.", "columns": ["per cent of the modes", "their mean diffusivity in mm²/s", "per cent of the conductivity at 300 K", "their mean participation ratio at Γ", "per cent of the infrared intensity at Γ, by the Born charges of every cell"], "by_wavenumber_per_cm": {"0 to 50": [1.8, 0.87, 5.8, 0.16, 0.2], "50 to 100": [9.2, 0.471, 16.0, 0.28, 1.2], "100 to 150": [12.2, 0.41, 18.1, 0.33, 2.2], "150 to 200": [9.8, 0.41, 14.1, 0.38, 3.9], "200 to 250": [9.0, 0.334, 10.1, 0.4, 6.3], "250 to 300": [8.0, 0.252, 6.5, 0.38, 9.1], "300 to 350": [7.1, 0.232, 5.0, 0.32, 13.4], "350 to 400": [6.6, 0.263, 5.0, 0.29, 15.9], "400 to 450": [7.0, 0.282, 5.3, 0.3, 16.1], "450 to 500": [7.3, 0.265, 4.7, 0.29, 11.8], "500 to 550": [6.1, 0.263, 3.6, 0.29, 7.2], "550 to 600": [5.3, 0.24, 2.6, 0.25, 4.9], "600 to 650": [4.6, 0.214, 1.8, 0.2, 3.4], "650 to 700": [3.1, 0.178, 0.9, 0.15, 2.3], "700 to 750": [2.2, 0.119, 0.4, 0.11, 1.4], "750 to 800": [0.7, 0.043, 0.0, 0.07, 0.6], "800 to 850": [0.1, 0.057, 0.0, 0.03, 0.2]}}, "dielectric_response": {"method": "Perturbation theory in r²SCAN+rVV10 by our DFT code, on a shifted 2×2×2 mesh, with the ions' part from the harmonic modes at Γ. One soft mode can dominate that part in a cell, so these are medians over every cell.", "known_error": "These weren't themselves checked against measurements. In 356 oxide cells both constants were a median 2% above those of a method in VASP, whose static constant erred by about 25% against measured oxides. That one was 1.6 to 1.8 times too high for five of nine films with much La or Zr, and only 0.4 to 0.6 of the four highest measured constants, those of Nb₂O₅, SrTa₂O₆, LaLuO₃ and a bismuth borate.", "electronic_dielectric_constant": 4.37, "static_dielectric_constant": 18.9, "mean_born_charges_e": {"In": 3.31, "O": -2.3, "Zn": 2.17, "Zr": 4.95}}, "notes_on_the_results": {"remarks": ["1 of the 6 melts showed Bragg peaks at first, and ended amorphous only when cooled again, faster."]}, "run_times": ["r²SCAN+rVV10 relaxation, perturbation theory with a field and Allen–Feldman sums in our DFT code, 6 runs (96 to 103 atoms): 421 to 630 s each on 16 vCPUs (AMD EPYC)."]}